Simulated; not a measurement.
{"material": "amorphous Sb₂₄Ge₇Se₆₉", "family": "selector and phase-change alloys", "design": {"base": "Se", "second": "Ge", "second_percent": 7, "third": "Sb", "third_percent": 24, "fourth": null, "fourth_percent": 0}, "nominal_atomic_percent": {"Ge": 7.0, "Sb": 24.0, "Se": 69.0}, "method": "One cell of this glass, which learned potentials quenched from the melt and DFT then relaxed. One cell's values scatter about the glass's. The melts were cooled under a load, which was chosen to bring six trial glasses near their measured densities. So fast a quench leaves more disorder than a real glass has, and the composition may really crystallise or unmix. VASP then calculated the cells in r²SCAN+rVV10 at one k-point, without spin. A cell counts as relaxed if no force is over 0.15 eV/Å. A learned potential proposes how the ions follow a strain or a field, and directions in which it slides are pinned. That can leave one cell's modulus a fifth too high. The moduli are Voigt's averages, an upper bound. Neighbours are counted within 0.4 Å of the sum of their covalent radii but not across four-membered rings, and their means are over the atoms. The mean bond length averages each kind of bond's median. The formation energy is from the elements' crystals and molecules, whose runs had their own cutoff and k-meshes, with no correction. The electrons' responses are plain r²SCAN's. The spectrum is of independent electrons on a finer mesh, with the empty bands raised by HSE06's shift. Tauc's line is fitted where α is 100,000 to 400,000 per cm. The index is at 1550 nm, from that spectrum alone. The index leaves out the defects' absorption, below the Tauc gap or under 0.25 eV in r²SCAN. A nearly gapless cell's index can be a fifth from the others'.", "check_against_measurements": {"summary": "Against measurements on chalcogenide films and glasses, this method's mean error, and its root-mean-square error in a change, were: density 3% low and 4% (32 cases, and 1 with no value); Young's modulus 14% low and 20% (32 cases); index 7% high and 11% (18 cases); dielectric constant κ 4% high and 24% (8 cases, and 2 with no value); Tauc gap 22% low and 29% (27 cases). Over amorphous materials of all sorts, they were 1% high and 2% for 50 bond lengths, and 1% high and 13% for 53 coordination numbers. Between like materials the Tauc gap did no better than predicting no change. There were too few cases to judge dielectric constant κ. No formation energy or thermal conductivity was compared.", "properties": {"density": {"bar": "met", "least_change_taken_as_resolved": "10%"}, "Young's modulus": {"bar": "missed, with an error in a change of 20%, against a bar of 13% and 44% for predicting no change", "least_change_taken_as_resolved": "22%"}, "refractive index": {"bar": "missed, with an error in a change of 11%, against a bar of 3.5% and 22% for predicting no change", "least_change_taken_as_resolved": "13%"}, "mean bond length": {"bar": "missed, with an error in a change of 2.7% among films, against a bar of 2% and 22% for predicting no change", "least_change_taken_as_resolved": "4%"}, "mean coordination number": {"bar": "missed, with an error in a change of 13% (15% among films), against a bar of 10% and 69% for predicting no change", "least_change_taken_as_resolved": "17%"}}, "failed": {"Tauc gap, between like materials": "an error in a change of 29%, against a bar of 9% and 24% for predicting no change"}}, "atoms_in_the_cell": {"Ge": 7, "Sb": 24, "Se": 69}, "density_g_per_cm3": 4.952, "youngs_modulus_gpa": 19.134, "mean_coordination": 2.48, "mean_bond_length_angstrom": 2.562, "formation_energy_ev_per_atom": -0.143, "refractive_index": 3.209, "tauc_gap_ev": 1.219, "bulk_modulus_gpa": 16.58, "shear_modulus_gpa": 7.316, "electronic_dielectric_constant": 9.672, "hse06_gap_between_levels_at_gamma_ev": 1.26, "failures": [], "structure_from_the_learned_potential": {"cubic_cell_side_angstrom": 14.304, "positions_angstrom": {"Ge": [[1.142, 5.762, 3.109], [11.124, 11.354, 12.942], [9.865, 4.401, 0.617], [9.72, 9.69, 9.261], [0.612, 2.064, 9.685], [0.298, 11.637, 6.799], [1.75, 9.082, 9.157]], "Sb": [[4.334, 2.018, 8.331], [13.914, 3.35, 12.95], [9.547, 12.207, 3.055], [0.858, 13.164, 1.013], [6.904, 10.208, 1.517], [13.943, 7.763, 5.781], [11.005, 8.347, 0.852], [11.703, 3.013, 3.183], [3.239, 4.322, 5.441], [6.963, 8.548, 7.687], [4.044, 7.788, 12.209], [7.47, 12.264, 7.579], [2.408, 1.954, 2.233], [0.302, 5.629, 9.377], [1.174, 0.62, 5.78], [3.187, 10.507, 0.882], [11.639, 3.034, 9.38], [8.257, 5.237, 11.99], [4.362, 7.32, 2.754], [4.865, 0.36, 14.157], [8.083, 1.546, 9.948], [7.411, 1.686, 2.381], [10.452, 6.446, 6.436], [8.79, 2.179, 6.295]], "Se": [[5.539, 13.331, 9.099], [3.934, 9.837, 9.735], [12.542, 5.079, 10.905], [2.967, 4.755, 2.06], [9.458, 9.911, 13.763], [2.263, 12.547, 5.808], [3.256, 4.355, 8.079], [1.358, 11.687, 12.98], [10.979, 3.774, 6.12], [6.352, 13.395, 11.303], [10.645, 6.172, 13.5], [2.041, 7.991, 7.142], [10.12, 12.73, 11.286], [9.564, 9.321, 6.935], [11.121, 11.62, 9.48], [10.207, 12.234, 5.572], [7.382, 3.384, 8.281], [9.049, 6.262, 9.383], [1.596, 3.746, 11.118], [2.877, 7.954, 0.403], [11.728, 14.066, 5.467], [13.247, 10.259, 5.47], [12.641, 9.912, 11.843], [7.292, 5.768, 4.435], [9.895, 4.874, 2.896], [4.266, 5.274, 12.937], [0.122, 0.614, 3.343], [9.901, 0.624, 8.368], [6.646, 3.521, 4.783], [3.579, 1.726, 5.144], [6.7, 8.144, 12.739], [13.228, 8.978, 13.932], [6.467, 0.019, 6.112], [7.605, 4.082, 0.064], [13.908, 3.073, 7.82], [13.005, 1.144, 10.751], [5.103, 11.797, 12.533], [11.924, 11.317, 2.249], [5.862, 10.59, 6.46], [11.658, 7.315, 4.31], [5.522, 4.649, 11.018], [7.254, 13.926, 0.622], [13.172, 13.52, 7.319], [10.513, 7.793, 10.443], [13.524, 5.867, 1.654], [0.41, 11.033, 9.103], [0.391, 5.657, 13.927], [4.737, 7.64, 9.429], [2.219, 0.482, 9.057], [1.053, 10.823, 2.253], [4.993, 2.519, 1.286], [4.988, 2.366, 10.971], [5.546, 7.045, 5.339], [4.735, 10.017, 3.08], [2.031, 7.86, 3.804], [11.419, 2.603, 0.469], [10.025, 1.045, 3.529], [3.408, 13.547, 1.821], [9.628, 2.924, 11.574], [7.481, 10.105, 9.855], [12.582, 7.193, 7.928], [11.974, 12.755, 0.393], [6.657, 13.838, 3.777], [0.599, 4.522, 5.065], [0.973, 7.738, 10.975], [7.004, 7.695, 0.744], [2.993, 12.811, 11.815], [8.555, 9.79, 3.429], [1.535, 1.642, 14.038]]}}, "structure_relaxed_by_dft": {"cubic_cell_side_angstrom": 14.386, "positions_angstrom": {"Ge": [[1.106, 5.731, 3.134], [11.155, 11.429, 13.175], [9.985, 4.539, 0.767], [9.587, 9.717, 9.442], [0.586, 1.99, 9.725], [0.166, 11.752, 6.77], [1.592, 9.107, 9.257]], "Sb": [[4.356, 2.045, 8.423], [14.09, 3.338, 13.028], [9.658, 12.179, 3.184], [0.932, 13.288, 0.846], [7.019, 10.166, 1.693], [14.112, 7.933, 5.964], [11.224, 8.363, 0.957], [11.775, 2.973, 3.215], [3.288, 4.283, 5.457], [7.007, 8.716, 7.46], [4.172, 7.767, 12.317], [7.5, 12.447, 7.573], [2.468, 1.953, 2.195], [0.27, 5.572, 9.468], [1.117, 0.672, 5.712], [3.315, 10.645, 0.731], [11.692, 3.004, 9.475], [8.466, 5.295, 12.144], [4.327, 7.403, 2.798], [4.968, 0.428, 14.157], [8.095, 1.564, 10.011], [7.47, 1.623, 2.419], [10.532, 6.496, 6.604], [8.799, 2.246, 6.372]], "Se": [[5.466, 13.352, 9.075], [3.74, 10.051, 9.676], [12.601, 5.064, 11.001], [3.017, 4.737, 2.237], [9.58, 9.909, 14.074], [2.152, 12.638, 5.809], [3.222, 4.353, 8.139], [1.472, 11.739, 12.975], [10.983, 3.873, 6.354], [6.374, 13.459, 11.233], [10.854, 6.214, 13.686], [2.282, 7.885, 7.275], [9.979, 12.794, 11.632], [9.657, 9.492, 7.088], [10.871, 11.734, 9.74], [10.26, 12.393, 5.713], [7.372, 3.424, 8.345], [9.245, 6.247, 9.132], [1.593, 3.709, 11.138], [2.843, 8.118, 0.147], [11.829, 14.18, 5.536], [13.329, 10.315, 5.333], [12.618, 10.008, 11.975], [7.224, 5.787, 4.316], [10.055, 4.993, 3.071], [4.382, 5.278, 13.095], [0.157, 0.662, 3.243], [9.916, 0.666, 8.437], [6.663, 3.528, 4.787], [3.541, 1.669, 5.165], [6.719, 8.354, 12.983], [13.36, 9.073, 14.023], [6.501, 0.098, 6.144], [7.733, 4.303, 0.08], [13.924, 3.066, 7.905], [13.09, 1.078, 10.834], [5.212, 11.8, 12.458], [12.092, 11.468, 2.399], [5.959, 10.796, 6.311], [12.437, 6.95, 4.321], [5.664, 4.71, 11.157], [7.266, 13.943, 0.676], [13.142, 13.546, 7.461], [10.437, 7.776, 10.512], [13.686, 5.817, 1.56], [0.038, 10.848, 8.989], [0.615, 5.596, 13.982], [4.422, 7.946, 8.805], [2.235, 0.467, 9.05], [1.177, 10.936, 2.092], [5.097, 2.543, 1.292], [5.088, 2.431, 11.045], [5.445, 7.069, 5.228], [4.715, 10.068, 3.081], [1.853, 7.957, 3.581], [11.356, 2.62, 0.584], [10.081, 1.079, 3.665], [3.495, 13.631, 1.637], [9.649, 2.937, 11.695], [7.26, 9.922, 9.851], [12.64, 7.283, 8.017], [12.009, 12.87, 0.506], [6.66, 13.919, 3.816], [0.658, 4.596, 5.18], [0.872, 7.727, 11.042], [7.021, 7.677, 0.865], [3.107, 12.808, 11.725], [8.671, 9.757, 3.633], [1.711, 1.696, 14.037]]}}, "run_times": ["melt and quench on a learned NEP in LAMMPS, and an anneal on PET-MAD-S 1.6, 6 runs (100 atoms): 974 to 1,531 s each on 4 vCPUs (AMD EPYC).", "r²SCAN+rVV10 relaxation in VASP, 6 runs (100 atoms): 470 to 1,984 s each on 16 vCPUs (AMD EPYC, Intel Xeon).", "r²SCAN response to a field in VASP, 2 runs (100 atoms): 5,634 to 6,899 s each on 16 vCPUs (AMD EPYC).", "r²SCAN+rVV10 force constants in VASP, 2 runs (100 atoms): 809 to 1,154 s each on 16 vCPUs (AMD EPYC).", "r²SCAN+rVV10 elastic constants in VASP, 6 runs (100 atoms): 1,046 to 2,814 s each on 16 vCPUs (AMD EPYC).", "HSE06 levels in VASP, 4 runs (100 atoms): 200 to 427 s each on 16 vCPUs (AMD EPYC, Intel Xeon).", "r²SCAN optical spectrum in VASP, 4 runs (100 atoms): 544 to 1,083 s each on 16 vCPUs (AMD EPYC).", "r²SCAN response to a field in VASP, with no result, 2 runs: 104 to 118 s each on 16 vCPUs (AMD EPYC)."]}